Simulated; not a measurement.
{"formula": "GaSb", "space_group": "P6_3mc", "property": "self-trapping of a carrier as a small polaron", "of": {"carrier": "electron"}, "method": {"name": "r²SCAN+rVV10 supercell at one k-point, searched from several distortions in PBEsol, with the carrier's self-interaction avoided by taking its energy from an orbital of the distorted, neutral cell and its forces from a run with a twentieth of it", "program": "VASP 6.6.1, with our DFT code for the permittivities", "known_error": "In 34 cases in oxides and halides, of which only three were free holes, it agreed with measurement on whether a carrier traps itself."}, "notes": ["A starting distortion around a single atom was calculated for Ga, and for no other element.", "The values leave out spin–orbit coupling.", "The remaining notes are on the crystal's structure and ground state.", "The ground state's two gaps alone don't show whether spin–orbit coupling has inverted the bands.", "With spin–orbit coupling a gap in r²SCAN+rVV10 is usually too narrow, unless the bands are inverted, so it needn't be nearer the real one than the gap without."], "caution": "The crystal's structure or ground state is in some doubt; see the notes after the results.", "structure": {"cell": {"a": 4.301, "c": 7.094}, "sites": [["Ga", "2b", "1/3", "2/3", 0], ["Sb", "2b", "1/3", "2/3", 0.3737]], "relaxed_in": "r²SCAN+rVV10", "starting_structure": "a calculated one from the Materials Project"}, "values": {"trapping_energy_eV": 0.0}, "ground_state": {"method": "r²SCAN+rVV10", "program": "our DFT code", "energy_above_hull_meV_per_atom": 12, "magnetic_order": "none"}, "notes_on_the_results": {"notes": ["The supercell has 48 atoms, and its images lie 11.2 Å apart. In that cell, at one mean-value k-point, away from Γ, VASP relaxed two starting distortions with PBEsol, in which none bound the electron, and then the likeliest of them with r²SCAN+rVV10. In r²SCAN+rVV10, at that k-point, the undistorted cell's lowest empty orbital is 62% on Ga and 38% on Sb, counting only what lies within spheres about the atoms, which would miss much of it if it is s-like.", "No self-trapped electron was found. From the likeliest starting structure it spread too far to count as localised in both functionals, even when the forces that it exerts on the atoms were artificially increased. So the trapping energy is given as 0. A large polaron, wider than the cell, isn't ruled out.", "The remaining notes are on the crystal's structure and ground state.", "The crystal lies 12 meV per atom above another structure of this formula, one from the Materials Project in space group F-43m.", "In r²SCAN+rVV10, a gap as narrow as this crystal's is often half the real one, or less."]}, "run_times": {"this_property": ["Our DFT code, r²SCAN single point, 2 runs (4 atoms): 6 s (108 k-points) and 9 s (486 k-points) on 4 vCPUs.", "Our DFT code, r²SCAN single point with band energies, 2 runs (4 atoms, 245 k-points): 7 s (bands at 15 k-points) and 12 s (bands at 112 k-points) on 4 vCPUs (Intel Xeon).", "Our DFT code, r²SCAN DFPT Γ-point phonons, permittivity and Born charges with their ground state (4 atoms, 486 k-points, 1,568-point k-mesh for the density and further k-points of its own for the field's response): 68 s on 16 vCPUs (AMD EPYC)."]}}